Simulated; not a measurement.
{"formula": "Ca2GeO4", "space_group": "Pnma", "property": "point defect", "of": {"defect": "interstitial Ca"}, "method": {"name": "HSE06 supercell at one k-point, with the atoms relaxed from where r²SCAN left them after a search in PBEsol, and corrected for its size, with r²SCAN's changes of energy in a larger supercell of 280 atoms", "program": "VASP 6.6.1, with our DFT code for the band gap and the permittivities, and pydefect 0.10.1 for the correction", "known_error": "This sort of defect wasn't checked systematically, but donors' levels deeper than 0.1 eV were 0.3 eV from measured ones on average, and anion vacancies' 0.5 eV; those tests had no larger supercell and no relaxation in the hybrid."}, "notes": ["Charges from +2 to 0 were calculated, in a supercell of 112 atoms whose images lie 12.5 Å apart. There, at one mean-value k-point, away from Γ, VASP relaxed 25 defect structures with PBEsol, and then, with r²SCAN, the best at each charge that the defect held. A relaxation stops, often at its first step in the second functional, once it is predicted to gain under 4 meV more in the first or 8 meV in the second, and that gain is counted. One that runs out of steps may have up to 50 meV left. The size correction (after Kumagai and Oba) uses a static permittivity of 7.6 to 8.1 by axis.", "Only its likeliest places were calculated, so a lower one may have been missed. Only the nearest neighbours are listed, so longer bonds may be left out.", "The remaining notes are on the crystal's structure and ground state.", "The gap in r²SCAN is typically 20 to 30% too narrow, by our tests."], "caution": "Some of these results are doubtful; see the notes after them.", "structure": {"cell": {"a": 11.388, "b": 6.778, "c": 5.238}, "sites": [["Ca", "4a", 0, 0, 0], ["Ca", "4c", 0.2204, 0.25, 0.4922], ["Ge", "4c", 0.4039, 0.25, 0.9303], ["O", "4c", 0.0461, 0.25, 0.7124], ["O", "4c", 0.4072, 0.25, 0.2634], ["O", "8d", 0.1637, 0.5438, 0.2837]], "relaxed_in": "r²SCAN", "starting_structure": "a measured one from the Crystallography Open Database"}, "values": {"host_band_gap_eV": 5.49, "stable_charges": [2, 0], "further_charges_may_be_stable": true, "transition_levels": [{"charges": "+2/0", "above_valence_band_eV": 4.24, "below_conduction_band_eV": 1.25}]}, "ground_state": {"method": "r²SCAN", "program": "our DFT code", "energy_above_hull_meV_per_atom": 0, "magnetic_order": "none"}, "notes_on_the_results": {"notes": ["VASP then relaxed the perfect cell and three of the defect's structures in HSE06, on the same lattice. The perfect cell's atoms moved by up to 0.01 Å, which gained 0.04 eV, and the defect's structures were given the same moves beforehand. The valence-band top is the perfect cell's highest level, moved by r²SCAN's step from its k-point to the true top. The gap of 5.49 eV is HSE06's by our DFT code on r²SCAN's structure, plus the 0.03 eV by which relaxing widened it at the cell's k-point.", "With r²SCAN, VASP also relaxed the states that are stable or nearly so in a larger supercell, of 280 atoms whose images lie 16.9 Å apart, and corrected them likewise. That changed their energies by +0.01 eV at +2, +0.03 eV at +1 and 0.00 eV at 0. HSE06 wasn't run in that cell, and its energies at those charges are given the same changes.", "As the Fermi level rises through the gap, the defect's charge goes from +2 to 0. (+2/0) lies 4.24 eV above the valence-band top and 1.25 eV below the conduction-band bottom. It takes more than one electron at once (negative U), and there the charge +1 lies 0.33 eV higher. No negative state was found to be stable in the gap.", "Counting from the valence-band top, the study from r²SCAN's energies, in HSE06's gap of 5.46 eV on r²SCAN's structure, has (+2/0) at 4.13 eV.", "At a charge of +2, it has 6 O at 2.23 to 2.67 Å and 1 Ge at 2.68 Å. At a charge of 0, it has 4 O at 2.10 to 2.38 Å, and one Ge atom has moved 1.5 Å away from it.", "The defect's own relaxation in HSE06 gained 0.01 eV at +2, 0.02 eV at +1 and 0.02 eV at 0.", "The following capture's numbers are only for information, and aren't settled, since one of its two states isn't counted as stable. At a charge of 0 the defect can capture a hole from the valence-band top, which frees 3.91 eV. The atoms then rearrange, by 44.6 amu^½ Å in mass-weighted distance, and give 2.39 eV to phonons, so the emission peaks at 1.52 eV. Of that relaxation, 0.28 eV is the correction for the cell's size, mostly for the ions' polarisation beyond it. The motion and its forces are only those within the cell. An atom moves by 1.5 Å or more, so that distance is too long if a like site lies nearer. By the forces that set off that motion, the phonons' mean energy is 40 meV, and so the Huang–Rhys factor is 60. That makes the band 0.73 eV wide at half its height in the cold, and 0.90 eV at 300 K. The two states' parabolas cross 0.24 eV up, which is the classical barrier to capture without light. Any error in HSE06's gap passes into these energies. This capture is at the level (+1/0), 3.91 eV above the valence-band top and 1.58 eV below the conduction-band bottom. That isn't among the levels above, since the state at a charge of +1 misses being stable by 0.33 eV where it comes nearest. In that state, with one unpaired electron and 86% of the atoms' spin on one Ge and two O, it has 6 O at 2.32 to 2.38 Å and 1 Ge at 2.71 Å.", "No run was made at a negative charge, since the search stops where PBEsol shows no level of the defect's own for more electrons, so such a state isn't ruled out.", "HSE06 often makes so wide a gap too narrow, by a few tenths of an eV or, in the widest, by over 2 eV, so levels may lie further from one edge or both than is given, and one just inside the true gap may be missed.", "The remaining notes are on the crystal's structure and ground state.", "Learned potentials relaxed some other structures of this formula and put them higher, and DFT didn't calculate them, so one may still be lower."]}, "run_times": {"this_property": ["Our DFT code, r²SCAN single point (28 atoms, 24 k-points): 15 s on 4 vCPUs (AMD EPYC).", "Our DFT code, HSE06 single point with band energies (28 atoms, 18 k-points, bands at 6 k-points): 3.6 min on 16 vCPUs (AMD EPYC).", "Our DFT code, r²SCAN single point with band energies (28 atoms, 64 k-points, bands at 4 k-points): 23 s on 16 vCPUs (AMD EPYC).", "Our DFT code, r²SCAN DFPT Γ-point phonons, permittivity and Born charges with their ground state (28 atoms, 24 k-points, further k-points of its own for the field's response): 71 s on 16 vCPUs (AMD EPYC).", "pydefect, finite-size charge corrections, 23 runs: 2 to 3 s each on 4 vCPUs, summing to 61 s.", "Its runs, timed or not, include those on the perfect crystal, and the semilocal search for the defect's structures."]}}